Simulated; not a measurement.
{"formula": "LaMg8Al4", "space_group": "I4/mmm", "property": "electric field gradients and quadrupole couplings", "method": {"name": "r²SCAN", "program": "dft", "known_error": "In our tests on 74 crystals, 83 quadrupole couplings of various elements lay typically 10% from the measured ones, and within 25% four times in five, though small ones can be far off."}, "notes": ["The gradients are for atoms at rest. Vzz is the tensor's principal value of largest size. A coupling is the size of eQVzz/h, for the isotope's tabulated quadrupole moment Q (Stone, IAEA, INDC(NDS)-0833, 2021). A site's number counts its element's sites in the structure's order."], "caution": "Some of these results are doubtful; see the notes after them.", "structure": {"cell": {"a": 9.887, "c": 5.713}, "sites": [["La", "2a", 0, 0, 0], ["Mg", "8i", 0.3508, 0, 0], ["Mg", "8j", 0.2842, 0.5, 0], ["Al", "8f", 0.25, 0.25, 0.25]], "relaxed_in": "r²SCAN", "starting_structure": "a calculated one from the Materials Project"}, "values": {"sites": {"La": {"Vzz_1e21_V_per_m2": -2.18, "asymmetry": 0.0, "isotope": "139La", "quadrupole_coupling_size_MHz": 10.9, "highest_NQR_line_MHz": 2.33}, "Mg1": {"Vzz_1e21_V_per_m2": 0.54, "asymmetry": 0.15, "isotope": "25Mg", "quadrupole_coupling_size_MHz": 2.59, "highest_NQR_line_MHz": 0.775}, "Mg2": {"Vzz_1e21_V_per_m2": 0.65, "asymmetry": 0.31, "isotope": "25Mg", "quadrupole_coupling_size_MHz": 3.14, "highest_NQR_line_MHz": 0.924}, "Al": {"Vzz_1e21_V_per_m2": -0.72, "asymmetry": 0.43, "Vzz_axis": "at 72° to its shortest bond (to Al)", "isotope": "27Al", "quadrupole_coupling_size_MHz": 2.55, "highest_NQR_line_MHz": 0.739}}}, "ground_state": {"method": "r²SCAN", "program": "dft", "energy_above_hull_meV_per_atom": 28, "magnetic_order": "none"}, "notes_on_the_results": {"notes": ["By Löwdin's projections, Al's p orbital along the axis of Vzz holds 1.12 electrons, and the two across it 1.03 each on average. These counts move charge from anions to cations, so they compare only between sites with like neighbours, and to about 0.03 electron. In our tests an imbalance of under 0.2 electron followed the gradient poorly.", "At La, Mg1 and Mg2, a coarser mesh of k-points may change the gradient by up to a quarter, or by 0.04 × 10²¹ V/m² where it is small."]}, "run_times": {"this_property": ["r²SCAN single point with electric field gradients (13 atoms, 768 k-points): 8 s on 16 vCPUs (AMD EPYC).", "r²SCAN single point with electric field gradients (13 atoms, 320 k-points): 17 s on 4 vCPUs (AMD EPYC).", "r²SCAN single point (13 atoms, 320 k-points): 18 s on 4 vCPUs (AMD EPYC).", "Together these used 4.5 vCPU-minutes."]}}